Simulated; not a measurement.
{"property": "core-level binding energies and their shifts (XPS)", "surface": "TiN(111), with a full layer of NH in the places of the next N", "species": "What this step leaves on the surface.", "step": "First ligand exchange, on TiN(111), with a full layer of NH in the places of the next N: SiH(NMe₂)₃ binds at N–H and loses NMe₂ as HNMe₂", "equation": "N–H* + SiH(NMe₂)₃ → N–SiH(NMe₂)₂* + HNMe₂", "notation": "A star marks what is bound to the surface. NMe₂ is dimethylamido.", "molecules": ["SiH(NMe₂)₃, tris(dimethylamino)silane (3DMAS)", "HNMe₂, dimethylamine"], "structure_from": "r²SCAN+rVV10 in our DFT code relaxed it, after a search with a learned potential. In that functional the step's energy is -0.44 eV, where a negative one is downhill. That doesn't show that the step occurs, and the product may have lower forms.", "series": ["Core levels after a step on several surfaces: SiH(NMe₂)₃ binds at X–H and loses NMe₂ as HNMe₂, changing the surface", "Core levels after a step on TiN(111), with a full layer of NH in the places of the next N: a precursor of Si binds at N–H and loses NMe₂ as HNMe₂, changing the rest of the precursor"], "slab": "The slab was cut from the bulk crystal, with 7 atomic layers, of which 4 are Ti. The lowest 3 are held at the bulk's places. A held layer of O covers its back. Here its cell has 48 Ti, 50 N, 12 O, 24 H, Si and 4 C in all, on 0.93 nm², which makes 1.08 of the added species per nm². The full, ordered layer is an idealised ending.", "definition": "A binding energy is the energy that takes one electron out of that atom's core shell, with the other electrons relaxed and the nuclei held, as in the main line of an X-ray photoelectron spectrum (XPS). It counts from the Fermi level. For a shift from a gas, the clean face's work function is added. A shift is this line less the other, so that a positive one is a higher binding energy. Its initial-state part is the change in the depth of the shell's Kohn–Sham level without a hole, and its final-state part is the rest, which is negative where the hole is better screened. Satellites, multiplets and vibrations are left out.", "method": "Plane-wave PAW DFT in VASP 6.6.1, in r²SCAN, RPBE and PBEsol, all on that one structure, with a cutoff of 450 eV, real-space projectors, Gaussian smearing of 0.15 eV, a shifted 3×3 mesh, and the Coulomb kernel cut off across the vacuum. The PAW files are Ti_sv, N_GW, O, H, Si_GW and C. Each energy is the difference of two self-consistent total energies, with and without the hole (ΔSCF). The hole is spherical and has no spin, and the rest of the core is frozen. The runs have no spin. The electron goes to the Fermi level. Our own classical correction, for a charge and its mirror image with the calculated dipole, takes out the repulsion of the hole's periodic images. Charges are Bader's, from critic2, and count the hole's own. They're only a rough guide to a shift, since a hole makes its atom's basin swell, and the border between two atoms of one element moves easily. So a species' gain of Bader electrons overstates what the hole draws from the slab, most of all where its atom is bonded to the surface. A bond here is a distance within about 0.4 Å of the sum of two covalent radii. For H that is 0.3 Å, so a line's fragment may be named without an H that bridges to the surface.", "scale": "The calculation gives only differences, so each functional is made to match one measured line of each element, which no shift depends on: Si 2p3/2 at 107.1 eV in SiH4 gas (our estimate from the 107.3 eV that Ozaki et al., 2016 give for Si 2p, which we take for the doublet's centre); N 1s at 405.52 eV in NH3 gas (as given by Jana and Herbert, 2023); C 1s at 290.84 eV in CH4 gas (as given by Wang and Chong, 2025); Ti 2p3/2 at 453.8 eV from the Fermi level in titanium (as given by the X-Ray Data Booklet).", "known_errors": "Our lab check was on faces of metals, clean and with atoms or small molecules. r²SCAN missed 19 measured shifts of the substrate's own top atoms by 0.07 eV on average, or 20% of their mean size (RPBE by 0.06 eV and PBEsol by 0.06 eV), and by 0.1 at most, and had the right sign in 15 of the 15 of 0.2 eV or more. It missed 34 binding energies by 0.20 eV on average, or 0.05% (RPBE by 0.26 eV and PBEsol by 0.27 eV), and by 0.7 at most. In a change of those from one species or surface to another it missed by 0.29 eV, or 23% of the changes' mean size. That met our own marks. It had no case like this one, with such a species on this sort of substrate, so these values' errors may be larger. The scale of Ti is set in a metallic crystal, and carries over to other materials less well. On such scales r²SCAN's binding energies of gases were off from measurements by -0.1 to +0.1 eV for Sn, -1.2 to -0.3 eV for Ti, -1.1 to -0.3 eV for Cr, +0.3 to +0.4 eV for Fe and +0.2 to +0.9 eV for Co (at most 0.3%), and no other element was tested. A distance between such a line and another element's has that error too, and shifts between like compounds should be surer. On the molecules by which we chose the PAW files, r²SCAN's shifts differed on average from those of all-electron PySCF, whose whole core relaxes, by 0.18 eV for Si (7%; 6 molecules; 0.11 eV in the final-state part alone), 0.04 eV for N (1%; 8 molecules; 0.02 eV in the final-state part alone), 0.05 eV for C (1%; 10 molecules; 0.03 eV in the final-state part alone) and 0.09 eV for Ti (3%; 3 molecules; 0.10 eV in the final-state part alone). In tests on Al, Cu or Ru, a line moved by 0.02 eV on average and 0.07 at most with the holes twice as far apart, at the same coverage (6 holes, in PBEsol); by 0.01 eV on average and 0.02 at most with a finer k-mesh (6 holes, in PBEsol); by 0.04 eV on average and 0.14 at most with a cutoff of 600 eV and exact projectors (6 holes, in r²SCAN). At the top of a tall species the holes' distance moved one by 0.11 eV. No thicker slab of a metal was tested. No shift of a surface species from a free molecule was checked against measurements, and such a one also has the error of the face's vacuum level. The lines are for this coverage, and include the field of the species in the other cells. In three PBEsol tests outside metals, a quarter of the coverage moved a line by 0.14 to 0.37 eV, or 14 to 27% of the species' change to the vacuum level. A line also depends on its structure: bonds 0.02 Å shorter moved one molecule's Hf 4f by 0.22 eV.", "substrate": {"about": "Its own lines are of a hole in a supercell of 128 atoms of the bulk crystal, at the slab's calculated lattice. The scales' crystals have lattices of their own, so even a pure metal's line can differ a little from the one that sets its scale.", "binding_energy_eV": {"Ti 2p3/2": {"r²SCAN": 454.73, "RPBE": 454.75, "PBEsol": 454.76}, "N 1s": {"r²SCAN": 397.22, "RPBE": 397.22, "PBEsol": 397.43}}, "clean_face's_work_function_eV": {"r²SCAN": 2.43, "RPBE": 2.39, "PBEsol": 2.54}, "work_function_with_the_species_in_r²SCAN_eV": 2.67}, "lines": [{"line": "Si 2p3/2", "atom": "Si1", "which_is": "Si in C4H13N2Si, bonded to H and 2 N, and to N of the surface", "atoms_like_it_with_itself": 1, "bond_lengths_ang": {"H": [1.49], "N": [1.75, 1.76], "surface N": [1.71]}, "height_over_the_clean_face's_outermost_heavy_atom_ang": 1.8, "doubt": "With a hole in every cell the work function is under 2 eV, so the species probably draws too many electrons. In one such test, putting the holes twice as far apart cut those by 30%, and the line by 0.11 eV.", "binding_energy_eV": {"r²SCAN": 101.54, "RPBE": 101.43, "PBEsol": 101.38}, "shifts": [{"from": "free SiH(NMe2)3's Si bonded to H and 3 N", "eV": {"r²SCAN": -2.19, "RPBE": -2.25, "PBEsol": -2.17}, "initial-state_part_in_r²SCAN_eV": -0.29, "final-state_part_in_r²SCAN_eV": -1.9}], "in_r²SCAN": {"bader_charge_without_and_with_the_hole_e": [2.97, 2.68], "species'_gain_of_bader_electrons_with_the_hole": 0.61, "correction_for_the_hole's_images_already_included_eV": -0.09}}, {"line": "N 1s", "atom": "N2", "which_is": "N in C4H13N2Si, bonded to 2 C and Si", "atoms_like_it_with_itself": 2, "bond_lengths_ang": {"C": [1.45, 1.45], "Si": [1.76]}, "hydrogen_bonds": ["accepted from N, 2.30 Å from the H"], "height_over_the_clean_face's_outermost_heavy_atom_ang": 2.6, "doubt": "With a hole in every cell the work function is under 2 eV, so the species probably draws too many electrons. In one such test, putting the holes twice as far apart cut those by 30%, and the line by 0.11 eV.", "binding_energy_eV": {"r²SCAN": 399.56, "RPBE": 399.45, "PBEsol": 399.57}, "shifts": [{"from": "the substrate's own line", "eV": {"r²SCAN": 2.34, "RPBE": 2.23, "PBEsol": 2.14}, "initial-state_part_in_r²SCAN_eV": 0.1, "final-state_part_in_r²SCAN_eV": 2.24}, {"from": "free SiH(NMe2)3's N bonded to 2 C and Si", "eV": {"r²SCAN": -1.75, "RPBE": -1.86, "PBEsol": -1.79}, "initial-state_part_in_r²SCAN_eV": -0.38, "final-state_part_in_r²SCAN_eV": -1.37}], "in_r²SCAN": {"bader_charge_without_and_with_the_hole_e": [-1.5, -1.31], "species'_gain_of_bader_electrons_with_the_hole": 0.39, "range_of_the_like_atoms'_initial-state_shifts_from_this_one_eV": [0.0, 0.12], "correction_for_the_hole's_images_already_included_eV": -0.1}}, {"line": "C 1s", "atom": "C3", "which_is": "C in C4H13N2Si, bonded to 3 H and N", "atoms_like_it_with_itself": 4, "bond_lengths_ang": {"H": [1.09, 1.1, 1.1], "N": [1.45]}, "height_over_the_clean_face's_outermost_heavy_atom_ang": 3.2, "doubt": "With a hole in every cell the work function is under 2 eV, so the species probably draws too many electrons. In one such test, putting the holes twice as far apart cut those by 30%, and the line by 0.11 eV.", "binding_energy_eV": {"r²SCAN": 287.01, "RPBE": 286.82, "PBEsol": 286.83}, "shifts": [{"from": "free SiH(NMe2)3's C bonded to 3 H and N", "eV": {"r²SCAN": -1.69, "RPBE": -1.85, "PBEsol": -1.74}, "initial-state_part_in_r²SCAN_eV": -0.23, "final-state_part_in_r²SCAN_eV": -1.46}], "in_r²SCAN": {"bader_charge_without_and_with_the_hole_e": [0.39, -0.81], "species'_gain_of_bader_electrons_with_the_hole": 0.54, "range_of_the_like_atoms'_initial-state_shifts_from_this_one_eV": [-0.06, 0.07], "correction_for_the_hole's_images_already_included_eV": -0.04}}, {"line": "N 1s", "atom": "N4", "which_is": "surface N bonded to 3 Ti, and to Si of the species", "atoms_like_it_with_itself": 1, "bond_lengths_ang": {"Ti": [2.06, 2.09, 2.1], "species Si": [1.71]}, "height_over_the_clean_face's_outermost_heavy_atom_ang": 0.1, "binding_energy_eV": {"r²SCAN": 396.44, "RPBE": 396.41, "PBEsol": 396.61}, "shifts": [{"from": "the substrate's own line", "eV": {"r²SCAN": -0.78, "RPBE": -0.81, "PBEsol": -0.82}, "initial-state_part_in_r²SCAN_eV": -1.15, "final-state_part_in_r²SCAN_eV": 0.37}], "in_r²SCAN": {"bader_charge_without_and_with_the_hole_e": [-1.88, -1.54], "correction_for_the_hole's_images_already_included_eV": -0.01}}], "agreement_of_the_functionals": {"shifts_whose_sign_they_agree_on": 5, "shifts_whose_sign_they_disagree_on": 0, "their_mean_span": "0.12 eV, or 7% of the shifts' mean size"}, "clean_face's_top_atoms'_binding_energies_in_r²SCAN_eV": ["N bonded to H and 3 Ti, 0.0 Å deep: 396.56", "N bonded to 6 Ti, 2.3 Å deep: 397.12"], "structure": {"about": "In Å, with z along the outward normal. The atoms with lines are numbered, and the rest of the species and the slab's nearest atoms follow.", "cell_ang": [[10.347, 0.0, 0.0], [-5.174, 8.961, 0.0], [0.0, 0.0, 24.0]], "atoms": ["Si1 0.00 0.00 0.00", "N2 -0.87 -1.30 0.80", "C3 0.92 2.26 1.36", "N4 -0.25 0.01 -1.69", "H 1.42 -0.29 0.34", "C -1.46 2.14 1.27", "N -0.22 1.49 0.89", "H -2.32 1.52 1.02", "H -1.59 3.12 0.77", "H -1.48 2.32 2.35", "H 1.02 3.23 0.85", "H 1.85 1.70 1.20", "H 0.84 2.46 2.43", "C -2.20 -1.10 1.36", "C -0.10 -2.18 1.66", "H -2.81 -0.47 0.70", "H -2.17 -0.62 2.35", "H -2.72 -2.06 1.47", "H -0.62 -3.14 1.79", "H 0.88 -2.38 1.22", "H 0.07 -1.76 2.67", "H -2.90 1.59 -0.81", "H -2.76 -1.64 -0.83", "H 2.39 -1.50 -0.82", "Ti -1.96 0.00 -2.84", "Ti 0.62 1.49 -2.88", "Ti 0.62 -1.50 -2.87", "H 2.42 1.50 -0.81", "H -0.24 2.84 -0.83", "H -0.40 -2.85 -0.83", "H 2.34 -4.47 -0.80", "H 2.37 4.50 -0.81", "N 2.35 -1.50 -1.83", "N -2.83 -1.51 -1.83", "N -2.84 1.50 -1.82", "N -0.24 3.00 -1.83", "N 2.35 1.49 -1.82", "N -1.11 1.49 -4.11", "N -1.10 -1.49 -4.12", "N 1.48 0.00 -4.11", "N -0.25 -2.99 -1.82", "H -5.43 -0.01 -0.80", "N 2.34 -4.48 -1.82", "N 2.34 4.48 -1.82", "H -0.25 5.96 -0.80"]}, "run_times": ["the ground state of a slab in VASP, in PBEsol and then RPBE and then r²SCAN (139 atoms): 2,133 s on 16 vCPUs (AMD EPYC).", "a core hole of a slab in VASP, in PBEsol and then RPBE and then r²SCAN, 4 runs (139 atoms): 3,293 to 4,376 s each on 16 vCPUs (AMD EPYC, Intel Xeon)."]}